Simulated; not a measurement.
{"material": "V₂AlC on CdS(0001)", "family": "metallic compounds on III–V and II–VI semiconductors", "design": {"semiconductor": "CdS", "face": "(0001)", "contact": "V2AlC"}, "name": "V₂AlC on CdS(0001)", "semiconductor": "CdS", "semiconductor_face": "(0001)", "contact": "V2AlC", "contact_structure": "MAX phase", "contact_space_group": "P6_3/mmc", "spin": "none, so any magnetic order is left out", "terminating_element": null, "segregated_element": null, "method": "Periodic cells of alternating semiconductor and contact, each with two interfaces and its own orientation of the contact, which takes the strain. The learned potential PET-MAD chose each cell's endings and arrangement. Our DFT code then relaxed all but the semiconductor's middle in r²SCAN (PAW, 480 eV). A barrier joins r²SCAN's Fermi level to the bulk's HSE06 band edges through the electrostatic potential in that middle, with spin–orbit coupling in the valence edge. It is the named face's, and the interface energy is the mean of that face's and the opposite one's. The interface energy is against the bulk semiconductor and the strained contact, whose strain energy is the learned potential's, at the chemical potentials given, and against the pure element for any added atoms. A relaxation has settled once its forces are under 0.12 eV/Å and the next step promises under 0.03 eV, or once they are under 0.35 eV/Å and two steps have gained under 0.03 eV.", "check_against_measurements": {"summary": "This method failed its comparison with measurements on such contacts. Against 47 published barriers of cleanly laid contacts on III–V crystals, nearly all pure metals and two on an antimony-covered face, it was 0.30 eV off (root mean square), and 0.19 eV too low on average. The difference between two contacts on one crystal was 0.22 eV off, which is worse than the 0.17 eV of predicting none, though the difference between two semiconductors under one metal did beat that. These compounds, the ordered alloys and interface energies are unchecked. So these values are this method's, and aren't known to be a real contact's.", "properties": {}}, "notes": ["with one cell, the barrier is that of the arrangement found, and another search could give a different one", "on this polar face the barrier is rough, as the potential's slope in the semiconductor's middle is followed in a straight line to the face", "every interface is clean and at 0 K; the search lets the outer 3 to 4 Å of each crystal mix, which for a reactive metal can take up most or all of the contact, as that may be only 11 Å thick", "the search is short and can miss the lowest arrangement, and the barriers have no image lowering or band bending", "the k-mesh is shifted to leave out the zone's centre, so states at a band's very edge aren't sampled; a negative barrier means that the Fermi level lies in the band, and its size is rough", "VASP supplied the band edges' small steps from the k-mesh to the true extrema, and the spin–orbit shift", "the search could add or remove outer atoms, so the element that meets the contact needn't be the one that usually ends this face", "the comparison with measurements above has no II–VI crystal; in a separate one, electron barriers on ZnS, ZnTe and CdTe were nearly 0.4 eV too low"], "caution": "Some of these results are doubtful; see the notes after them.", "electron_barrier_eV": -0.11, "hole_barrier_eV": 2.27, "hse06_band_gap_eV": 2.16, "interface_energy_J_per_m2": 0.1, "values_are": "means over the cells", "cells_without_a_result": 0, "barrier_standard_error_eV": 0.14, "barrier_standard_error_is": "from the 0.14 eV by which such a contact's cells usually scatter", "chemical_potentials_against_the_elements_eV": {"Cd": -0.81, "S": -0.81, "V": -0.41, "Al": -0.82, "C": -0.82}, "cells": [{"contact_face": "(0001)", "contact_strains_percent": [-3.6, -3.6], "area_angstrom2": 60.2, "formula": "C27Al18Cd27S34V54", "electron_barrier_eV": -0.11, "hole_barrier_eV": 2.27, "interface_energy_J_per_m2": 0.1, "rough_electron_barrier_at_the_opposite_face_eV": 0.05, "k_mesh": [4, 4, 1], "largest_force_eV_per_angstrom": 0.057, "relaxation_settled": true, "thickest_mixed_layer_angstrom": 0.0, "contact_atoms": 99, "contact_atoms_over_3.6_angstrom_from_the_semiconductors": 63, "structure_from_the_learned_potential": {"lattice_angstrom": [[8.341, 0.0, 0.0], [-4.17, 7.223, 0.0], [3.393, -0.166, 42.536]], "species": ["V", "V", "V", "V", "V", "V", "V", "V", "V", "C", "C", "C", "C", "C", "C", "C", "C", "C", "V", "V", "V", "V", "V", "V", "V", "V", "V", "S", "S", "S", "S", "S", "Cd", "Cd", "Cd", "S", "S", "S", "S", "Cd", "Cd", "Cd", "Cd", "S", "S", "S", "S", "Cd", "Cd", "Cd", "Cd", "S", "S", "S", "S", "Cd", "Cd", "Cd", "Cd", "S", "S", "S", "S", "Cd", "Cd", "Cd", "Cd", "S", "S", "S", "S", "Cd", "Cd", "Cd", "Cd", "S", "S", "S", "S", "Cd", "Cd", "Cd", "Cd", "S", "S", "S", "S", "S", "V", "V", "V", "V", "V", "V", "V", "V", "V", "C", "C", "C", "C", "C", "C", "C", "C", "C", "V", "V", "V", "V", "V", "V", "V", "V", "V", "Al", "Al", "Al", "Al", "Al", "Al", "Al", "Al", "Al", "V", "V", "V", "V", "V", "V", "V", "V", "V", "C", "C", "C", "C", "C", "C", "C", "C", "C", "V", "V", "V", "V", "V", "V", "V", "V", "V", "Al", "Al", "Al", "Al", "Al", "Al", "Al", "Al", "Al"], "cartesian_positions_angstrom": [[2.729, 3.472, -16.049], [5.533, 3.47, -16.047], [-0.04, 3.5, -16.022], [1.343, 1.04, -16.021], [6.917, 1.04, -16.02], [4.132, 1.026, -16.0], [-1.428, 5.894, -15.99], [1.349, 5.894, -15.989], [4.131, 5.903, -15.977], [4.131, 4.253, -14.929], [2.728, 1.861, -14.88], [5.531, 1.861, -14.875], [-0.04, 1.886, -14.866], [1.369, 4.291, -14.86], [-1.449, 4.29, -14.859], [-0.04, 6.667, -14.799], [-2.83, 6.68, -14.794], [2.751, 6.679, -14.792], [4.128, 2.675, -13.796], [6.904, 2.668, -13.772], [1.357, 2.67, -13.776], [5.493, 5.048, -13.692], [2.773, 5.044, -13.69], [2.714, 0.246, -13.663], [-0.04, 5.065, -13.66], [5.549, 0.244, -13.661], [8.301, 0.362, -13.64], [-1.538, 5.766, -11.972], [1.459, 5.754, -11.971], [6.789, 1.324, -11.958], [1.47, 1.337, -11.958], [4.147, 3.874, -11.913], [4.132, 0.995, -11.243], [-0.044, 3.598, -10.98], [4.134, 6.363, -11.069], [1.902, 3.561, -9.017], [-1.924, 3.555, -9.013], [4.154, 0.162, -8.89], [4.156, 6.956, -8.708], [4.15, 2.592, -8.062], [-1.942, 5.896, -8.038], [1.911, 5.897, -8.034], [-0.006, 2.202, -7.979], [2.085, 6.019, -5.5], [4.17, 2.408, -5.5], [-2.085, 6.019, -5.5], [0.0, 2.408, -5.5], [0.0, 0.0, -4.666], [-2.085, 3.612, -4.666], [4.17, 0.0, -4.666], [2.085, 3.612, -4.666], [0.0, 0.0, -2.112], [-2.085, 3.612, -2.112], [4.17, 0.0, -2.112], [2.085, 3.612, -2.112], [2.085, 6.019, -1.277], [4.17, 2.408, -1.277], [-2.085, 6.019, -1.277], [0.0, 2.408, -1.277], [2.085, 6.019, 1.277], [4.17, 2.408, 1.277], [-2.085, 6.019, 1.277], [0.0, 2.408, 1.277], [0.0, 0.0, 2.112], [-2.085, 3.612, 2.112], [4.17, 0.0, 2.112], [2.085, 3.612, 2.112], [0.0, 0.0, 4.666], [-2.085, 3.612, 4.666], [4.17, 0.0, 4.666], [2.085, 3.612, 4.666], [2.085, 6.019, 5.5], [4.17, 2.408, 5.5], [-2.085, 6.019, 5.5], [0.0, 2.408, 5.5], [-2.1, 5.891, 8.06], [0.02, 2.425, 8.055], [4.126, 2.407, 8.08], [2.089, 6.115, 8.081], [-0.082, 7.207, 8.768], [0.07, 0.016, 8.804], [2.076, 3.689, 8.814], [6.232, 3.505, 8.993], [1.834, 4.173, 11.362], [3.638, 0.046, 11.373], [4.846, 4.054, 11.386], [-3.714, 7.207, 11.394], [-0.931, 2.595, 11.44], [1.984, 0.827, 13.017], [3.35, 3.382, 13.056], [4.724, 5.687, 13.1], [7.545, 0.925, 13.097], [0.547, 3.337, 13.1], [1.962, 5.684, 13.119], [-0.776, 5.722, 13.125], [4.75, 0.901, 13.159], [6.118, 3.312, 13.169], [3.362, 1.709, 14.193], [-2.189, 6.514, 14.196], [0.582, 1.698, 14.198], [3.351, 6.509, 14.245], [0.571, 6.523, 14.252], [-0.816, 4.112, 14.281], [1.967, 4.136, 14.286], [6.143, 1.713, 14.293], [4.717, 4.109, 14.32], [1.968, 2.486, 15.365], [0.59, 0.104, 15.397], [6.147, 0.1, 15.42], [-2.204, 4.938, 15.42], [4.726, 2.5, 15.431], [3.338, 0.113, 15.433], [-0.794, 2.496, 15.435], [0.568, 4.922, 15.442], [3.355, 4.927, 15.442], [1.96, 0.91, 17.604], [0.58, 3.312, 17.612], [7.528, 0.9, 17.61], [-0.82, 5.724, 17.618], [6.133, 3.315, 17.609], [4.743, 0.903, 17.615], [4.745, 5.726, 17.614], [3.347, 3.31, 17.612], [1.962, 5.723, 17.624], [0.574, 0.098, 19.809], [-0.817, 2.506, 19.808], [6.134, 0.099, 19.809], [-2.208, 4.913, 19.808], [4.743, 2.507, 19.808], [3.352, 0.099, 19.809], [3.355, 4.913, 19.811], [1.964, 2.505, 19.808], [0.573, 4.913, 19.811], [0.573, 1.705, 20.972], [-0.817, 4.112, 20.971], [6.134, 1.705, 20.971], [-2.207, 6.52, 20.972], [4.744, 4.112, 20.972], [3.353, 1.705, 20.972], [3.353, 6.52, 20.971], [1.963, 4.112, 20.971], [0.573, 6.52, 20.97], [1.964, 0.902, 22.135], [0.575, 3.311, 22.137], [7.525, 0.901, 22.136], [-0.815, 5.717, 22.136], [6.135, 3.311, 22.137], [4.745, 0.901, 22.134], [4.745, 5.718, 22.137], [3.354, 3.312, 22.137], [1.964, 5.718, 22.137], [0.572, 0.096, 24.333], [-0.818, 2.497, 24.325], [6.131, 0.096, 24.332], [-2.209, 4.92, 24.338], [4.736, 2.503, 24.325], [3.351, 0.093, 24.327], [3.351, 4.92, 24.34], [1.967, 2.502, 24.326], [0.571, 4.92, 24.338]]}, "structure_relaxed_in_r2scan": {"lattice_angstrom": [[8.341, 0.0, 0.0], [-4.17, 7.223, 0.0], [3.387, -0.163, 42.547]], "species": ["V", "V", "V", "V", "V", "V", "V", "V", "V", "C", "C", "C", "C", "C", "C", "C", "C", "C", "V", "V", "V", "V", "V", "V", "V", "V", "V", "S", "S", "S", "S", "S", "Cd", "Cd", "Cd", "S", "S", "S", "S", "Cd", "Cd", "Cd", "Cd", "S", "S", "S", "S", "Cd", "Cd", "Cd", "Cd", "S", "S", "S", "S", "Cd", "Cd", "Cd", "Cd", "S", "S", "S", "S", "Cd", "Cd", "Cd", "Cd", "S", "S", "S", "S", "Cd", "Cd", "Cd", "Cd", "S", "S", "S", "S", "Cd", "Cd", "Cd", "Cd", "S", "S", "S", "S", "S", "V", "V", "V", "V", "V", "V", "V", "V", "V", "C", "C", "C", "C", "C", "C", "C", "C", "C", "V", "V", "V", "V", "V", "V", "V", "V", "V", "Al", "Al", "Al", "Al", "Al", "Al", "Al", "Al", "Al", "V", "V", "V", "V", "V", "V", "V", "V", "V", "C", "C", "C", "C", "C", "C", "C", "C", "C", "V", "V", "V", "V", "V", "V", "V", "V", "V", "Al", "Al", "Al", "Al", "Al", "Al", "Al", "Al", "Al"], "cartesian_positions_angstrom": [[2.722, 3.486, -16.067], [5.529, 3.478, -16.069], [-0.045, 3.501, -16.038], [1.348, 1.048, -16.047], [6.899, 1.042, -16.049], [4.122, 1.03, -16.018], [-1.438, 5.893, -16.014], [1.341, 5.892, -16.019], [4.119, 5.902, -15.986], [4.136, 4.25, -14.955], [2.736, 1.867, -14.913], [5.52, 1.863, -14.913], [-0.045, 1.873, -14.928], [1.365, 4.292, -14.877], [-1.443, 4.286, -14.876], [-0.043, 6.671, -14.837], [-2.835, 6.677, -14.832], [2.748, 6.676, -14.823], [4.125, 2.692, -13.815], [6.914, 2.647, -13.821], [1.34, 2.651, -13.81], [5.504, 5.034, -13.667], [2.784, 5.018, -13.659], [2.712, 0.244, -13.67], [-0.029, 5.086, -13.663], [5.56, 0.239, -13.663], [8.309, 0.354, -13.666], [-1.51, 5.773, -11.976], [1.459, 5.768, -11.972], [6.758, 1.352, -11.965], [1.489, 1.344, -11.968], [4.138, 3.916, -11.916], [4.126, 1.005, -11.234], [-0.055, 3.569, -11.071], [4.13, 6.397, -11.093], [1.914, 3.569, -9.019], [-1.928, 3.566, -9.009], [4.156, 0.18, -8.851], [4.159, 6.983, -8.697], [4.153, 2.623, -8.07], [-1.948, 5.911, -8.056], [1.921, 5.908, -8.055], [-0.003, 2.234, -7.996], [2.085, 6.019, -5.5], [4.17, 2.408, -5.5], [-2.085, 6.019, -5.5], [0.0, 2.408, -5.5], [0.0, 0.0, -4.666], [-2.085, 3.612, -4.666], [4.17, 0.0, -4.666], [2.085, 3.612, -4.666], [0.0, 0.0, -2.112], [-2.085, 3.612, -2.112], [4.17, 0.0, -2.112], [2.085, 3.612, -2.112], [2.085, 6.019, -1.277], [4.17, 2.408, -1.277], [-2.085, 6.019, -1.277], [0.0, 2.408, -1.277], [2.085, 6.019, 1.277], [4.17, 2.408, 1.277], [-2.085, 6.019, 1.277], [0.0, 2.408, 1.277], [0.0, 0.0, 2.112], [-2.085, 3.612, 2.112], [4.17, 0.0, 2.112], [2.085, 3.612, 2.112], [0.0, 0.0, 4.666], [-2.085, 3.612, 4.666], [4.17, 0.0, 4.666], [2.085, 3.612, 4.666], [2.085, 6.019, 5.5], [4.17, 2.408, 5.5], [-2.085, 6.019, 5.5], [0.0, 2.408, 5.5], [-2.065, 5.907, 8.048], [0.015, 2.424, 8.036], [4.142, 2.397, 8.065], [2.111, 6.092, 8.061], [-0.03, 7.206, 8.836], [0.085, 0.01, 8.811], [2.088, 3.659, 8.845], [6.23, 3.53, 9.014], [1.817, 4.22, 11.353], [3.669, 0.024, 11.376], [4.815, 4.057, 11.371], [-3.682, 7.237, 11.382], [-0.934, 2.616, 11.413], [1.984, 0.842, 13.05], [3.33, 3.379, 13.022], [4.725, 5.699, 13.086], [7.535, 0.932, 13.068], [0.555, 3.318, 13.074], [1.926, 5.682, 13.151], [-0.815, 5.73, 13.183], [4.733, 0.882, 13.185], [6.094, 3.31, 13.116], [3.352, 1.719, 14.224], [-2.206, 6.513, 14.252], [0.577, 1.693, 14.22], [3.342, 6.505, 14.244], [0.559, 6.519, 14.306], [-0.825, 4.106, 14.271], [1.957, 4.124, 14.302], [6.13, 1.712, 14.288], [4.708, 4.108, 14.31], [1.951, 2.485, 15.388], [0.57, 0.1, 15.405], [6.154, 0.105, 15.423], [-2.21, 4.913, 15.422], [4.738, 2.505, 15.438], [3.347, 0.122, 15.447], [-0.803, 2.491, 15.432], [0.558, 4.904, 15.444], [3.349, 4.916, 15.437], [1.946, 0.907, 17.614], [0.567, 3.305, 17.617], [7.519, 0.9, 17.615], [-0.831, 5.721, 17.622], [6.126, 3.312, 17.616], [4.736, 0.902, 17.62], [4.736, 5.724, 17.617], [3.333, 3.304, 17.612], [1.95, 5.722, 17.618], [0.573, 0.098, 19.804], [-0.82, 2.504, 19.806], [6.133, 0.095, 19.804], [-2.207, 4.91, 19.802], [4.742, 2.505, 19.803], [3.352, 0.095, 19.806], [3.353, 4.91, 19.803], [1.962, 2.502, 19.803], [0.574, 4.911, 19.802], [0.565, 1.704, 20.969], [-0.824, 4.111, 20.966], [6.125, 1.705, 20.969], [-2.214, 6.519, 20.968], [4.736, 4.112, 20.966], [3.346, 1.704, 20.968], [3.347, 6.518, 20.966], [1.956, 4.112, 20.967], [0.566, 6.518, 20.966], [1.95, 0.905, 22.13], [0.559, 3.313, 22.13], [7.509, 0.904, 22.132], [-0.83, 5.718, 22.132], [6.119, 3.315, 22.132], [4.73, 0.903, 22.13], [4.731, 5.72, 22.129], [3.339, 3.313, 22.13], [1.951, 5.721, 22.13], [0.566, 0.094, 24.316], [-0.82, 2.495, 24.32], [6.132, 0.094, 24.317], [-2.208, 4.926, 24.322], [4.731, 2.5, 24.312], [3.35, 0.088, 24.316], [3.348, 4.917, 24.322], [1.968, 2.501, 24.316], [0.567, 4.923, 24.322]]}}], "notes_on_the_results": {"notes": ["in cell 1 the two interfaces together are rich in the semiconductor's anions, as the search could choose among a face's endings and add atoms; a real contact with fewer to draw on could have another barrier", "the chemical potentials given are in the middle of the range that the two crystals allow; the search could add or remove atoms at those, as if from a reservoir, and the interface energy includes what that gained; had the two crystals been their only source, with pure elements left over, the same cells would give about 1.8 J/m², or less if those elements reacted in turn", "at electron barriers under 0.18 eV the Fermi level is inside r²SCAN's own conduction band, whose electrons may hold the barrier up", "the calculated gap is 0.2 to 0.4 eV narrower than the measured one"]}, "run_times": ["structure search with the learned potential PET-MAD, 2 runs (149 to 160 atoms): 883 to 1,380 s each on 16 vCPUs (AMD EPYC).", "r²SCAN relaxation in our DFT code (160 atoms): 189 s on 16 vCPUs (AMD EPYC).", "r²SCAN single point in our DFT code (160 atoms): 643 s on 16 vCPUs (AMD EPYC)."]}